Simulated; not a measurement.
{"material": "amorphous Si₆₂Mg₁₇Y₁₁Al₁₀ oxynitride with 56% N", "nominal_atomic_percent": {"Al": 4.26, "Mg": 7.24, "N": 32.15, "O": 25.26, "Si": 26.41, "Y": 4.69}, "how_its_cells_were_made": "The learned potential PET-MAD-S 1.6 cooled 6 melts of about 100 atoms (starting temperature 3700 to 3900 K) at 82 to 86 K/ps, with its pressure corrected to DFT's, to 45% of their starting temperature, and then to 300 K in a few ps. VASP, in r²SCAN+rVV10 without spin, then relaxed each glass's atoms and volume at 0 K. Springs kept the hot anions from pairing. So fast a quench leaves more disorder than a real glass has, and the composition may really crystallise or unmix.", "cells": 6, "density": {"method": "The volume that VASP's r²SCAN+rVV10 gave after the learned potential's quench.", "known_error": "It was 4% from the measured density (root mean square) in 45 oxide glasses and dense films.", "g_per_cm3": 3.21}, "thermal_conductivity": {"method": "Calculated by the harmonic theory of Allen and Feldman, in r²SCAN+rVV10 without spin, by our plane-wave PAW DFT code. That relaxed each cell's atoms again at its volume, to 0.003 eV/Å, and found its force constants by perturbation theory, at 500 eV and Γ. They were interpolated to 4×4×4 wavevectors, with the long-ranged forces of the Born charges. A mode's diffusivity sums its couplings to the others by the heat flux, and we gave that sum's delta function a Gaussian's standard deviation of 1.5 to 1.6 meV, which is four spacings of the lower half of the modes. The modes have Bose–Einstein statistics, and the structure is frozen at every temperature. Anharmonicity, the long free paths of sound waves, any electrons' heat and a film's interfaces are left out.", "known_error": "It usually reads low, and it failed its check on films. For about 55 bulk oxide glasses at room temperature, it gave a median 0.8 of the measured value, and 0.65 to 1.1 for eight in ten. About a quarter of those were measured as diffusivities, which we multiplied by our own heat capacities. For 19 oxide and nitride films the median was 0.8 too, but that range was 0.5 to 1.6, and it predicted the changes between one laboratory's films no better than assuming none. In–Zn and In–Ga–Zn oxides read 0.45 to 0.75, and no oxide of Hf or Zr could be checked. Other temperatures are nearly unchecked, and the cold values can be much lower still, as Si₃N₄'s was at 100 K.", "numerical_tests": "In tests on three to fourteen oxide cells each, other k-points, a higher cutoff or HSE06 moved the value at 300 K by under 2%. Twice the atoms moved Al₂O₃'s by 2%, and SiO₂'s by −1 ± 8%. VASP's force constants, with our own sum, agreed within 3% in two cells.", "at_300_k_w_per_m_k": 1.09, "its_standard_error_over_the_cells": 0.009, "by_cell_at_300_k_w_per_m_k": {"1": 1.1, "2": 1.07, "3": 1.1, "4": 1.06, "5": 1.07, "6": 1.12}, "thermal_diffusivity_at_300_k_mm2_per_s": 0.508, "by_temperature_w_per_m_k": {"100 K": 0.45, "150 K": 0.687, "200 K": 0.863, "250 K": 0.992, "300 K": 1.09, "400 K": 1.21, "500 K": 1.29, "600 K": 1.34}}, "minimum_thermal_conductivity": {"method": "Cahill and Pohl's formula, for comparison, with the speeds of sound from Voigt's averages of VASP's r²SCAN+rVV10 elastic constants. For those a learned potential proposed how the ions follow a strain.", "known_error": "For about 75 oxides and nitrides, the value at 300 K was a median 1.0 times the measured one, and 0.7 to 1.6 for eight in ten. Such cells' Young's moduli average about a fifth under the measured ones, so the speeds are probably a tenth low.", "longitudinal_and_transverse_speeds_km_per_s": [7.78, 4.38], "at_300_k_w_per_m_k": 1.4, "at_high_temperature_w_per_m_k": 1.8}, "thermodynamics": {"method": "Our harmonic sums over the same r²SCAN+rVV10 modes of our DFT code, at constant volume.", "known_error": "They weren't checked against measurements. They leave out anharmonicity, expansion, the glass transition and the configurational entropy.", "heat_capacity_j_per_g_k": {"100 K": 0.207, "150 K": 0.35, "200 K": 0.476, "250 K": 0.581, "300 K": 0.667, "400 K": 0.793, "500 K": 0.874, "600 K": 0.928}, "vibrational_entropy_at_300_k_j_per_k_and_mole_of_atoms": 13.3, "zero_point_energy_mev_per_atom": 97.6}, "vibrations": {"method": "Our sums over the same harmonic r²SCAN+rVV10 modes and Allen–Feldman diffusivities of our DFT code, with the cells pooled. A participation ratio is 1 where all atoms share a mode's energy equally.", "known_error": "They weren't checked against measurements. In four cells of various glasses, VASP's wavenumbers agreed within about 5 cm⁻¹ (root mean square). So small a cell describes the lowest band poorly, and overstates a localised mode's participation ratio.", "columns": ["per cent of the modes", "their mean diffusivity in mm²/s", "per cent of the conductivity at 300 K", "their mean participation ratio at Γ", "per cent of the infrared intensity at Γ, by the Born charges of every cell"], "by_wavenumber_per_cm": {"0 to 100": [3.3, 1.02, 10.7, 0.15, 0.6], "100 to 200": [11.1, 0.667, 22.7, 0.32, 2.2], "200 to 300": [13.5, 0.596, 22.8, 0.44, 3.2], "300 to 400": [13.3, 0.538, 18.3, 0.46, 5.1], "400 to 500": [12.4, 0.44, 12.1, 0.45, 8.2], "500 to 600": [9.2, 0.337, 5.8, 0.39, 7.7], "600 to 700": [7.3, 0.242, 2.7, 0.3, 6.5], "700 to 800": [7.5, 0.182, 1.6, 0.22, 13.3], "800 to 900": [7.4, 0.197, 1.4, 0.2, 21.5], "900 to 1000": [7.0, 0.219, 1.1, 0.17, 18.4], "1000 to 1100": [5.0, 0.227, 0.6, 0.14, 8.5], "1100 to 1200": [2.7, 0.139, 0.2, 0.06, 4.1], "1200 to 1300": [0.2, 0.041, 0.0, 0.02, 0.4], "1300 to 1400": [0.1, 0.032, 0.0, 0.02, 0.2]}}, "dielectric_response": {"method": "Perturbation theory in r²SCAN+rVV10 by our DFT code, on a shifted 2×2×2 mesh, with the ions' part from the harmonic modes at Γ. One soft mode can dominate that part in a cell, so these are medians over every cell.", "known_error": "These weren't themselves checked against measurements. In 356 oxide cells both constants were a median 2% above those of a method in VASP, whose static constant erred by about 25% against measured oxides. That one was 1.6 to 1.8 times too high for five of nine films with much La or Zr, and only 0.4 to 0.6 of the four highest measured constants, those of Nb₂O₅, SrTa₂O₆, LaLuO₃ and a bismuth borate.", "electronic_dielectric_constant": 3.54, "static_dielectric_constant": 10.1, "mean_born_charges_e": {"Al": 2.76, "Mg": 2.11, "N": -2.34, "O": -2.03, "Si": 3.11, "Y": 3.65}}, "run_times": ["r²SCAN+rVV10 relaxation, perturbation theory with a field and Allen–Feldman sums in our DFT code, 6 runs (96 to 103 atoms): 364 to 537 s each on 16 vCPUs (AMD EPYC)."]}